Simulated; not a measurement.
{"formula": "TiVGaN", "space_group": "P-3m1", "property": "relaxed structure and formation energy", "method": {"name": "r²SCAN", "program": "dft", "known_error": "On compounds other than oxides and halides in our tests, it missed measured formation enthalpies by 0.06 eV per atom and volumes by 1.6% on average. Its competing phases and elements may have used any of our builds. Put on one zero, their energies agreed within 0.13 meV per atom in nine of ten, but about one magnetic run in fifty ended in another state."}, "notes": ["A learned potential took the relaxation's first steps, and DFT finished it. No distortion of lower symmetry was looked for, except any that an order of spins or orbitals brings, so the crystal may be unstable against one.", "The hull is built from a list of measured and predicted phases of these elements, in the same method. Most of those were relaxed by a learned potential and then loosely by DFT, which in a few left the potential's cell as it was.", "In our tests the cohesive energies of 22 transition metals missed by 0.4 eV per atom on average, and a compound carries its elements' errors in proportion.", "The states at the Fermi level are averaged over about 0.1 eV.", "A label such as N1 counts that element's sites, in the structure's order.", "Our list of phases has no other structure of this formula, so none was compared.", "This is the lowest state found from ten collinear starts."], "values": {"formation_energy_eV_per_atom": -1.09, "energy_above_hull_meV_per_atom": 37, "cohesive_energy_eV_per_atom": 5.34, "band_gap_eV": 0.0, "states_at_fermi_level_per_eV_per_atom": 0.45, "unenhanced_sommerfeld_coefficient_mJ_per_K2_per_mol_of_atoms": 1.06, "density_g_per_cm3": 6.21, "volume_Å3_per_atom": 12.2, "magnetic_order": "none", "dimensions_of_bonding": 3, "is_polar": false, "nearest_neighbours_Å": {"V–N": 2.0, "Ti–N": 2.07, "V–Ga": 2.69}, "neighbours": {"Ti": "3 N at 2.07 Å, 3 Ga at 2.76 Å and 9 Ti (3 at 2.90 and 6 at 2.95 Å)", "V": "3 N at 2.00 Å, 3 Ga at 2.69 Å and 9 V (3 at 2.70 and 6 at 2.95 Å)", "Ga": "3 V at 2.69 Å, 3 Ti at 2.76 Å and 6 Ga at 2.95 Å [anticuboctahedron]", "N1": "6 Ti at 2.07 Å [NTi₆ octahedron]", "N2": "6 V at 2.00 Å [NV₆ octahedron, angles 85 to 95°]"}, "lowest_mixture_of_other_formulas": [{"formula": "GaTi4N3", "space_group": "P6_3/mmc", "share_of_atoms": 0.5, "formation_energy_eV_per_atom": -1.653, "structure_is_by_analogy": true}, {"formula": "V2N", "space_group": "P-31m", "share_of_atoms": 0.188, "formation_energy_eV_per_atom": -1.094, "structure_is_from": "the Materials Project"}, {"formula": "VGa", "space_group": "P4/mmm", "share_of_atoms": 0.167, "formation_energy_eV_per_atom": -0.301, "structure_is_by_analogy": true}, {"formula": "V2Ga5", "space_group": "P4/mbm", "share_of_atoms": 0.146, "formation_energy_eV_per_atom": -0.305, "structure_is_from": "the Materials Project"}], "energy_above_that_mixture_meV_per_atom": 37}, "structure": {"cell": {"a": 2.95, "c": 12.946}, "sites": [["Ti", "2d", "1/3", "2/3", 0.0906], ["V", "2d", "1/3", "2/3", 0.4189], ["Ga", "2d", "1/3", "2/3", 0.7418], ["N", "1a", 0, 0, 0], ["N", "1b", 0, 0, 0.5]], "relaxed_in": "r²SCAN", "before_relaxation": {"source": "a calculated one, made by putting other elements into a structure from the Materials Project or the Crystallography Open Database and relaxing it with the learned potential PET-OMat", "space_group": "P-3m1", "cell": {"a": 2.986, "c": 12.966}, "sites": [["Ti", "2d", "1/3", "2/3", 0.0898], ["V", "2d", "1/3", "2/3", 0.42], ["Ga", "2d", "1/3", "2/3", 0.7406], ["N", "1a", 0, 0, 0], ["N", "1b", 0, 0, 0.5]]}}, "notes_on_the_results": {"notes": ["Through its 3 N, Ti shares edges with 3 Ti, and corners with 9 Ti (Ti–N–Ti 91 to 180°). Through its 3 N, V shares edges with 3 V, and corners with 9 V (V–N–V 95 to 180°). That count leaves out Ga.", "The formation energy is relative to ω-Ti (lower in r²SCAN than its usual form), bcc V, α-Ga and N₂ molecules."]}, "run_times": {"relaxation_and_ground_state": ["r²SCAN single point, 10 runs (8 atoms): from 6 s (450 k-points, light settings) to 42 s (432 k-points, spin-polarised, light settings) on 4 vCPUs, summing to 2.4 min.", "r²SCAN single point, 8 runs (16 atoms, spin-polarised): from 9 s (225 k-points, light settings) to 62 s (576 k-points) on 16 vCPUs (AMD EPYC), summing to 4.0 min.", "r²SCAN relaxation (8 atoms, 441 k-points, 7 steps): 17 s on 4 vCPUs (AMD EPYC).", "r²SCAN single point with band energies (8 atoms, 441 k-points, bands at 259 k-points): 8 s on 16 vCPUs (AMD EPYC).", "Together these used 77 vCPU-minutes."]}}